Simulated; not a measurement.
{"formula": "MoO2", "space_group": "P4_2/mnm", "property": "band gap", "method": {"name": "HSE06, without phonons or spin–orbit coupling", "program": "dft"}, "notes": ["HSE06 exaggerates a metal's splitting of the spins, and can make a half-metal of one that really has no such gap, or no moments.", "The calculation keeps the crystal's symmetry, so it could miss a gap that needs orbitals or charges to order, or atoms to pair.", "Spin–orbit coupling, which is left out, can open a gap in a partly filled 4d or 5d shell.", "An atomic sphere holds only a third to three quarters of a 4d or 5d ion's spin.", "The remaining notes are on the crystal's structure and ground state.", "r²SCAN+U can choose the wrong magnetic order, or give one to a crystal that really has none."], "caution": "Some of these results are doubtful; see the notes after them.", "values": {"band_gap_eV": 0.0, "gap_of_one_spin_eV": 4.23, "sizes_of_the_largest_moments_within_atomic_spheres_μB": {"Mo": 1.18}}, "structure": {"cell": {"a": 4.654, "c": 3.202}, "sites": [["Mo", "2a", 0, 0, 0], ["O", "4f", 0.3034, 0.3034, 0]], "relaxed_in": "r²SCAN+U (U = 2.7 eV on Mo)", "starting_structure": "a calculated one from the Materials Project"}, "ground_state": {"method": "r²SCAN+U", "program": "dft", "energy_above_hull_meV_per_atom": 0, "band_gap_eV": 0.0, "magnetic_order": "ferromagnetic"}, "notes_on_the_results": {"notes": ["It is a half-metal in HSE06: the minority spin has a gap of 4.23 eV, with the Fermi level about 3.1 eV above the gap's lower edge.", "In r²SCAN+U it is a half-metal too.", "The remaining notes are on the crystal's structure and ground state.", "One compound that might be among its lowest competing phases, Mo₄O₁₁ (from the Materials Project, space group Pna2_1, with 60 atoms in its primitive cell), went uncalculated, so the energy above the hull may be too low.", "Learned potentials relaxed some other structures of this formula and put them higher, and DFT didn't calculate them, so one may still be lower.", "The crystal comes out as a metal with its U, which suits insulators: a U favours moments, and an order of charges or orbitals that would open a gap can be missed.", "A U works against bonds between atoms of Mo or W, and favours moments in their place: in our tests with r²SCAN, it removed the pairs of MoO₂'s measured structure, and took the real La₂Mo₂O₇ from 9 to 67 meV per atom above the hull. Here such atoms have moments and lie near enough to bond, so those moments, the structure and any gap may be false, and the crystal may seem more stable than it is."], "on_the_method": {"known_error": "In our tests HSE06 and r²SCAN disagreed on which magnets are half-metals, as on Co₂MnSi and Co₂FeSi, and we have no test of one spin's gap against measurement."}}, "run_times": {"this_property": ["HSE06 single point with band energies, 2 runs (6 atoms, 250 k-points, bands at 7 k-points, spin-polarised): 76 to 83 s each on 16 vCPUs (AMD EPYC).", "PBEsol+U single point, 6 runs (6 atoms, 54 k-points, spin-polarised): 3 to 4 s each on 4 vCPUs (Intel Xeon), summing to 20 s.", "PBEsol+U search for the lowest filling of the orbitals (6 atoms, 54 k-points, spin-polarised, light settings): 8 s on 4 vCPUs (Intel Xeon).", "Together these used 44 vCPU-minutes."]}}